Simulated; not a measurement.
{"series": "Loss of H from GaHₙMe₃₋ₙ as a radical, in the gas", "what_changes": "the number of H ligands, n", "about": "These values are gathered from the members' own records, and the series may have further members that aren't given here. A pair of members is compared in the methods that have both. The methods disagree on it if two put it in opposite orders, each by more than any stated margin, and it's otherwise too close to tell if one is within that margin. Signs are counted likewise. A percentage is null where the mean size is within the margin. Agreement between methods doesn't show that they're right.", "quantities": [{"quantity": "the reaction's enthalpy at 298 K, in kJ/mol", "methods_and_checks": ["Single points, in Gaussian bases, on PBE0-D3(BJ) structures, with shared vibrational and spin–orbit terms. CCSD(T) is in a triple-zeta basis, with MP2's correction to quadruple zeta. A member may never have been made. The check that follows covers only the members that are marked as within it. On 36 measured main-group bond enthalpies (nearly all to H, halogens or alkyls, and none of them to Ga or In), ωB97M-V is off by a mean of 10 kJ/mol (3.1%), and passes the marks that were set beforehand."], "members": [{"member": "GaHMe2", "ωB97M-V": 337.3, "PBE0-D3(BJ)": 323.8, "r²SCAN-D4": 327.2, "ωB97M(2)": 339.1, "CCSD(T)": 341.4}, {"member": "GaH2Me", "ωB97M-V": 336.8, "PBE0-D3(BJ)": 323.6, "r²SCAN-D4": 327.2, "ωB97M(2)": 339.0, "CCSD(T)": 341.3}, {"member": "GaH3", "ωB97M-V": 336.7, "PBE0-D3(BJ)": 323.8, "r²SCAN-D4": 327.6, "ωB97M(2)": 339.2, "CCSD(T)": 341.3}], "agreement": {"margin": 4.0, "all methods": {"on_each_member's_sign": {"agree": 3, "disagree": 0}, "on_each_pair's_order": {"agree": 0, "disagree": 0, "too_close_to_tell": 3}}, "PBE0-D3(BJ) against ωB97M-V": {"on_each_member's_sign": {"agree": 3, "disagree": 0}, "on_each_pair's_order": {"agree": 0, "disagree": 0, "too_close_to_tell": 3}, "mean_difference": -13.2, "mean_absolute_difference_as_percent_of_the_mean_size": 3.9, "mean_absolute_difference_in_changes_between_members_as_percent_of_their_mean_size": null}, "r²SCAN-D4 against ωB97M-V": {"on_each_member's_sign": {"agree": 3, "disagree": 0}, "on_each_pair's_order": {"agree": 0, "disagree": 0, "too_close_to_tell": 3}, "mean_difference": -9.6, "mean_absolute_difference_as_percent_of_the_mean_size": 2.8, "mean_absolute_difference_in_changes_between_members_as_percent_of_their_mean_size": null}, "ωB97M(2) against ωB97M-V": {"on_each_member's_sign": {"agree": 3, "disagree": 0}, "on_each_pair's_order": {"agree": 0, "disagree": 0, "too_close_to_tell": 3}, "mean_difference": 2.17, "mean_absolute_difference_as_percent_of_the_mean_size": 0.6, "mean_absolute_difference_in_changes_between_members_as_percent_of_their_mean_size": null}, "CCSD(T) against ωB97M-V": {"on_each_member's_sign": {"agree": 3, "disagree": 0}, "on_each_pair's_order": {"agree": 0, "disagree": 0, "too_close_to_tell": 3}, "mean_difference": 4.4, "mean_absolute_difference_as_percent_of_the_mean_size": 1.3, "mean_absolute_difference_in_changes_between_members_as_percent_of_their_mean_size": null}}}, {"quantity": "the length of the bond that breaks, in Å", "methods_and_checks": ["Relaxed in PBE0-D3(BJ), in the DFT code. On 33 measured gas-phase bond lengths, PBE0-D3(BJ) is off by a mean of 0.009 Å (0.5%), and passes the marks that were set beforehand."], "members": [{"member": "GaHMe2", "PBE0-D3(BJ)": 1.565}, {"member": "GaH2Me", "PBE0-D3(BJ)": 1.56}, {"member": "GaH3", "PBE0-D3(BJ)": 1.554}]}]}